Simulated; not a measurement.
{"formula": "La2Ti2O7", "space_group": "P2_1", "property": "formation and cohesive energy", "units": {"formation energy": "eV per atom", "cohesive energy": "eV per atom"}, "notes": ["The measured volume is a single paper's, mostly at room temperature, and other papers' can differ from it by 1 or 2%.", "These energies are for 0 K, without zero-point motion, and without spin–orbit coupling unless their method names it.", "The starting structure is a measured one from the Crystallography Open Database, with 44 atoms in the primitive cell.", "A method without structure_from relaxed the crystal itself. Its time sums all of its runs on this crystal, with any search of magnetic orders. A method with structure_from starts from that ground state, whose runs its time leaves out, and so does one with relaxed_again_from, which then relaxes the crystal by its own method. Runs on elements and free atoms, which many crystals share, are mostly left out too. Machines differ, so like runs' times can differ severalfold. K-points are counted before symmetry."], "calculated": {"the local density approximation": [{"method": "LDA", "program": "our DFT code", "notes": ["Its PAW files were made for PBE, and in tests two programs' LDA formation energies typically differed by 0.01 eV per atom, and by 0.02 in oxides."], "values": {"formation energy": -3.7}, "volume_above_measured_percent": -4.2, "vCPU_hours": 0.73, "longest_run": "Our DFT code, LDA single point (44 atoms, 80 k-points): 50 s on 16 vCPUs (AMD EPYC)"}], "GGAs": [{"method": "BLYP", "program": "our DFT code", "values": {"formation energy": -3.469}, "volume_above_measured_percent": 7.8, "vCPU_hours": 0.9, "longest_run": "Our DFT code, BLYP single point with band energies (44 atoms, 18 k-points, bands at 89 k-points): 71 s on 16 vCPUs (Intel Xeon)"}, {"method": "PBE", "program": "VASP 6.6.1", "values": {"formation energy": -3.339}, "volume_above_measured_percent": 2.8}, {"method": "PBE", "program": "our DFT code", "values": {"formation energy": -3.332}, "volume_above_measured_percent": 3.0, "vCPU_hours": 0.77, "longest_run": "Our DFT code, PBE single point with band energies (44 atoms, 18 k-points, bands at 72 k-points): 59 s on 16 vCPUs (AMD EPYC)"}, {"method": "PBEsol", "program": "our DFT code", "values": {"formation energy": -3.423}, "volume_above_measured_percent": -1.3, "vCPU_hours": 0.62, "longest_run": "Our DFT code, PBEsol single point with band energies (44 atoms, 18 k-points, bands at 72 k-points): 45 s on 16 vCPUs (Intel Xeon)"}, {"method": "PBEsol", "program": "VASP 6.6.1", "values": {"formation energy": -3.435}, "volume_above_measured_percent": -1.4}, {"method": "revPBE", "program": "our DFT code", "values": {"formation energy": -3.171}, "volume_above_measured_percent": 6.2, "vCPU_hours": 0.76, "longest_run": "Our DFT code, revPBE single point with band energies (44 atoms, 18 k-points, bands at 55 k-points): 50 s on 16 vCPUs (Intel Xeon)"}, {"method": "RPBE", "program": "our DFT code", "values": {"formation energy": -3.158}, "volume_above_measured_percent": 7.5, "vCPU_hours": 0.9, "longest_run": "Our DFT code, RPBE single point with band energies (44 atoms, 18 k-points, bands at 89 k-points): 61 s on 16 vCPUs (AMD EPYC)"}], "GGAs with dispersion forces": [{"method": "BEEF-vdW", "program": "VASP 6.6.1", "values": {"formation energy": -3.37}, "volume_above_measured_percent": 4.3}, {"method": "optB86b-vdW", "program": "VASP 6.6.1", "values": {"formation energy": -3.556}, "volume_above_measured_percent": 0.1}, {"method": "optB88-vdW", "program": "VASP 6.6.1", "values": {"formation energy": -3.645}, "volume_above_measured_percent": 1.3}, {"method": "PBE+D3", "program": "our DFT code", "values": {"formation energy": -3.394}, "volume_above_measured_percent": 0.3, "vCPU_hours": 0.54, "longest_run": "Our DFT code, PBE+D3 single point with band energies (44 atoms, 18 k-points, bands at 72 k-points): 35 s on 16 vCPUs (AMD EPYC)"}, {"method": "rev-vdW-DF2", "program": "VASP 6.6.1", "values": {"formation energy": -3.541}, "volume_above_measured_percent": 0.4}, {"method": "revPBE+D3", "program": "our DFT code", "values": {"formation energy": -3.294}, "volume_above_measured_percent": 0.3, "vCPU_hours": 0.58, "longest_run": "Our DFT code, revPBE+D3 single point with band energies (44 atoms, 18 k-points, bands at 72 k-points): 44 s on 16 vCPUs (AMD EPYC)"}, {"method": "rVV10", "program": "VASP 6.6.1", "values": {"formation energy": -3.564}, "volume_above_measured_percent": 3.5}, {"method": "vdW-DF-cx", "program": "VASP 6.6.1", "values": {"formation energy": -3.498}, "volume_above_measured_percent": -1.0}, {"method": "vdW-DF2", "program": "VASP 6.6.1", "values": {"formation energy": -3.688}, "volume_above_measured_percent": 8.4}, {"method": "vdW-DF3-opt2", "program": "VASP 6.6.1", "values": {"formation energy": -3.579}, "volume_above_measured_percent": -0.2}], "meta-GGAs": [{"method": "LAK", "program": "VASP 6.6.1", "values": {"formation energy": -3.655}, "volume_above_measured_percent": 3.6, "notes_on_the_results": {"notes": ["Its formation energy is from double hcp La (space group P6_3/mmc, antiferromagnetic in LAK, unlike the real metal), ω-Ti (space group P6/mmm, ferrimagnetic in LAK, unlike the real metal; LAK puts this form 16 meV per atom lower than hcp Ti) and O₂ molecules."]}}, {"method": "r²SCAN", "program": "our DFT code", "values": {"formation energy": -3.639, "cohesive energy": 7.01}, "volume_above_measured_percent": 0.6, "vCPU_hours": 0.68, "longest_run": "Our DFT code, r²SCAN single point with band energies (44 atoms, 18 k-points, bands at 72 k-points): 44 s on 16 vCPUs (AMD EPYC)", "notes_on_the_results": {"notes": ["Its formation energy is from double hcp La (space group P6_3/mmc), ω-Ti (space group P6/mmm, lower in r²SCAN than its usual form) and O₂ molecules."]}}, {"method": "r²SCAN", "program": "ABINIT 10.8.3", "notes": ["With this program's PAW files, the formation energies of some oxides, nitrides and fluorides lay 0.04 to 0.07 eV per atom from another program's in tests."], "values": {"formation energy": -3.618}, "volume_above_measured_percent": 1.2, "notes_on_the_results": {"notes": ["Its formation energy is from double hcp La (space group P6_3/mmc), ω-Ti (space group P6/mmm, lower in r²SCAN than its usual form) and O₂ molecules."]}}, {"method": "r²SCAN+D3", "program": "our DFT code", "values": {"formation energy": -3.673}, "volume_above_measured_percent": -0.5, "vCPU_hours": 0.75, "longest_run": "Our DFT code, r²SCAN+D3 single point with band energies (44 atoms, 18 k-points, bands at 72 k-points): 47 s on 16 vCPUs (AMD EPYC)"}, {"method": "r²SCAN+D4", "program": "our DFT code", "values": {"formation energy": -3.698}, "volume_above_measured_percent": -0.2, "vCPU_hours": 0.9, "longest_run": "Our DFT code, r²SCAN+D4 single point with band energies (44 atoms, 18 k-points, bands at 72 k-points): 81 s on 16 vCPUs (Intel Xeon)"}, {"method": "r²SCAN+rVV10", "program": "our DFT code", "values": {"formation energy": -3.701, "cohesive energy": 7.18}, "volume_above_measured_percent": -0.5, "vCPU_hours": 0.8, "longest_run": "Our DFT code, r²SCAN+rVV10 single point with band energies (44 atoms, 18 k-points, bands at 72 k-points): 58 s on 16 vCPUs (Intel Xeon)", "notes_on_the_results": {"notes": ["Its formation energy is from double hcp La (space group P6_3/mmc), ω-Ti (space group P6/mmm, lower in r²SCAN+rVV10 than its usual form) and O₂ molecules."]}}], "hybrid functionals": [{"method": "B3LYP", "program": "our DFT code", "values": {}, "volume_above_measured_percent": 4.1, "vCPU_hours": 1.8, "longest_run": "Our DFT code, B3LYP relaxation (44 atoms, 9 k-points, 11 steps): 2.5 min on 16 vCPUs (AMD EPYC)"}, {"method": "HSE06", "program": "our DFT code", "values": {"formation energy": -3.488}, "volume_above_measured_percent": 0.1, "vCPU_hours": 1.7, "longest_run": "Our DFT code, HSE06 relaxation (44 atoms, 9 k-points, 8 steps): 2.4 min on 16 vCPUs (Intel Xeon)", "notes_on_the_results": {"notes": ["Its formation energy is from double hcp La (space group P6_3/mmc), ω-Ti (space group P6/mmm, ferrimagnetic in the lowest state that our search found in HSE06, unlike the real metal; HSE06 puts this form 38 meV per atom lower than hcp Ti) and O₂ molecules."]}}, {"method": "HSE06+D3", "program": "our DFT code", "values": {"formation energy": -3.549}, "volume_above_measured_percent": -3.0, "vCPU_hours": 1.7, "longest_run": "Our DFT code, HSE06+D3 relaxation (44 atoms, 9 k-points, 8 steps): 1.8 min on 16 vCPUs (AMD EPYC)", "notes_on_the_results": {"notes": ["Its formation energy is from double hcp La (space group P6_3/mmc), ω-Ti (space group P6/mmm, ferrimagnetic in the lowest state that our search found in HSE06+D3, unlike the real metal; HSE06+D3 puts this form 37 meV per atom lower than hcp Ti) and O₂ molecules."]}}, {"method": "HSEsol", "program": "our DFT code", "values": {"formation energy": -3.585}, "volume_above_measured_percent": -2.6, "vCPU_hours": 7.1, "longest_run": "Our DFT code, HSEsol relaxation (44 atoms, 9 k-points, 11 steps): 17 min on 16 vCPUs (AMD EPYC)", "notes_on_the_results": {"notes": ["Its formation energy is from double hcp La (space group P6_3/mmc), ω-Ti (space group P6/mmm, ferrimagnetic in the lowest state that our search found in HSEsol, unlike the real metal; HSEsol puts this form 27 meV per atom lower than hcp Ti) and O₂ molecules."]}}, {"method": "PBE0", "program": "our DFT code", "values": {}, "volume_above_measured_percent": 0.1, "vCPU_hours": 1.8, "longest_run": "Our DFT code, PBE0 relaxation (44 atoms, 9 k-points, 8 steps): 2.5 min on 16 vCPUs (AMD EPYC)"}, {"method": "r²SCAN0", "program": "our DFT code", "values": {}, "volume_above_measured_percent": -0.9, "vCPU_hours": 2.4, "longest_run": "Our DFT code, r²SCAN0 relaxation (44 atoms, 9 k-points, 7 steps): 4.0 min on 16 vCPUs (AMD EPYC)"}, {"method": "r²SCANh", "program": "our DFT code", "values": {}, "volume_above_measured_percent": 0.0, "vCPU_hours": 1.9, "longest_run": "Our DFT code, r²SCANh single point with band energies (44 atoms, 12 k-points, bands at 1 k-point): 2.0 min on 16 vCPUs (Intel Xeon)"}]}, "without_a_value": [{"methods": ["SCAN in VASP", "HSE06 in VASP", "r²SCAN in VASP", "revTPSS in VASP", "MS2 in VASP"], "why": "It gave no result. It was stopped before it finished."}, {"methods": ["AM05 in VASP"], "why": "It ran, and gave no value of this that we count. Its report says: Elemental O couldn't be calculated in AM05, so there is no formation energy."}, {"methods": ["r²SCAN-L in VASP"], "why": "Our set-up doesn't run it."}, {"methods": ["OFR2 in VASP"], "why": "Our set-up doesn't run it."}]}